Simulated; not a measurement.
{"formula": "ZrPt5Zn4", "space_group": "P4/mmm", "property": "relaxed structure and formation energy", "method": {"name": "r²SCAN", "program": "our DFT code", "known_error": "On alloys and other crystals with few anions or none in our tests, it missed measured formation enthalpies by 0.05 eV per atom and volumes by 1.5% on average. Its competing phases and elements may have used any of our builds. Put on one zero, their energies agreed within 0.13 meV per atom in nine of ten, but about one magnetic run in fifty ended in another state."}, "notes": ["A learned potential took the relaxation's first steps, and DFT finished it. No distortion of lower symmetry was looked for, except any that an order of spins or orbitals brings, so the crystal may be unstable against one.", "The values with spin–orbit coupling rest on a further run, with no atom moved and the spins started along c. All the others leave it out. In our tests on six compounds, our DFT code and VASP differed by 0.01 eV per atom on average in the coupling's effect on the formation energy.", "The hull is built from a list of measured and predicted phases of these elements, in the same method. Most of those were relaxed by a learned potential and then loosely by DFT, which in a few left the potential's cell as it was.", "In our tests the cohesive energies of 22 transition metals missed by 0.4 eV per atom on average, and a compound carries its elements' errors in proportion.", "The states at the Fermi level are averaged over about 0.1 eV.", "A label such as Pt1 counts that element's sites, in the structure's order.", "The formation energy is relative to ω-Zr (lower in r²SCAN than its usual form), fcc Pt and hcp Zn.", "Our list of phases has no other structure of this formula, so none was compared."], "caution": "Some of these results are doubtful; see the notes after them.", "structure": {"cell": {"a": 3.045, "c": 16.1}, "sites": [["Zr", "1a", 0, 0, 0], ["Pt", "1d", 0.5, 0.5, 0.5], ["Pt", "2h", 0.5, 0.5, 0.1201], ["Pt", "2h", 0.5, 0.5, 0.3121], ["Zn", "2g", 0, 0, 0.2165], ["Zn", "2g", 0, 0, 0.4058]], "relaxed_in": "r²SCAN", "before_relaxation": {"source": "a calculated one from the Alexandria database", "space_group": "P4/mmm", "cell": {"a": 3.084, "c": 16.182}, "sites": [["Zr", "1a", 0, 0, 0], ["Pt", "1d", 0.5, 0.5, 0.5], ["Pt", "2h", 0.5, 0.5, 0.1182], ["Pt", "2h", 0.5, 0.5, 0.3111], ["Zn", "2g", 0, 0, 0.2154], ["Zn", "2g", 0, 0, 0.4055]]}}, "values": {"formation_energy_eV_per_atom": -0.696, "energy_above_hull_meV_per_atom": 75, "cohesive_energy_eV_per_atom": 4.69, "band_gap_eV": 0.0, "states_at_fermi_level_per_eV_per_atom": 0.39, "unenhanced_sommerfeld_coefficient_mJ_per_K2_per_mol_of_atoms": 0.92, "density_g_per_cm3": 14.77, "volume_Å3_per_atom": 14.93, "magnetic_order": "ferromagnetic", "kind_of_order_is_decided_in_this_method": false, "net_moment_μB_per_formula_unit": 0.44, "formation_energy_with_spin_orbit_eV_per_atom": -0.665, "band_gap_with_spin_orbit_eV": 0.0, "states_at_fermi_level_with_spin_orbit_per_eV_per_atom": 0.41, "dimensions_of_bonding": 3, "is_polar": false, "nearest_neighbours_Å": {"Pt–Zn": 2.63, "Zr–Pt": 2.89}, "neighbours": {"Zr": "8 Pt at 2.89 Å and 4 Zr at 3.05 Å", "Pt1": "8 Zn at 2.63 Å and 6 Pt (2 at 3.03 and 4 at 3.05 Å)", "Pt2": "4 Zn at 2.65 Å, 4 Zr at 2.89 Å and 5 Pt (4 at 3.05 and 1 at 3.09 Å)", "Pt3": "8 Zn (4 at 2.63 and 4 at 2.65 Å) and 6 Pt (1 at 3.03, 4 at 3.05 and 1 at 3.09 Å)", "Zn1": "8 Pt at 2.65 Å and 5 Zn at 3.05 Å", "Zn2": "8 Pt at 2.63 Å and 6 Zn (1 at 3.03 and 5 at 3.05 Å)"}, "shortest_distances_of_other_pairs_Å": {"Zr–Zn": 3.49}, "lowest_mixture_of_other_formulas": [{"formula": "PtZn", "space_group": "P4/mmm", "share_of_atoms": 0.6, "formation_energy_eV_per_atom": -0.632, "structure_is_from": "the Materials Project"}, {"formula": "ZrPt2Zn", "space_group": "Pmmn", "share_of_atoms": 0.4, "formation_energy_eV_per_atom": -0.978, "structure_is_from": "OQMD"}], "energy_above_that_mixture_meV_per_atom": 75}, "notes_on_the_results": {"notes": ["Another state ties with parallel spins, which are shown by convention.", "In a separate calculation of its elastic constants at 0 K, a strain lowered the structure's energy, so it came out mechanically unstable. These values are for it undistorted.", "The magnetic order is undecided, since the lowest states are too close to rank with confidence. DFT often gives a metal weak moments that the real one lacks, so this one's may not be real."]}, "run_times": {"relaxation_and_ground_state": ["The learned potential PET-MAD, first guess at the structure, which DFT may not use (10 atoms): 12 s on 4 vCPUs (Intel Xeon).", "Our DFT code, r²SCAN single point, 5 runs (10 atoms): from 13 s (256 k-points, light settings) to 36 s (576 k-points, spin-polarised) on 4 vCPUs (AMD EPYC), summing to 1.7 min.", "Our DFT code, r²SCAN single point, 7 runs (spin-polarised): from 11 s (20 atoms, 128 k-points, light settings) to 39 s (40 atoms, 81 k-points, light settings) on 16 vCPUs (AMD EPYC), summing to 2.4 min.", "Our DFT code, r²SCAN relaxation, 3 runs (spin-polarised, 5 steps): from 15 s (10 atoms, 288 k-points) to 31 s (20 atoms, 288 k-points) on 16 vCPUs (AMD EPYC), summing to 66 s.", "Our DFT code, r²SCAN single point with band energies (10 atoms, 576 k-points, bands at 162 k-points, spin-polarised): 23 s on 16 vCPUs (AMD EPYC).", "Our DFT code, r²SCAN single point with density of states (10 atoms, 162 k-points, 1,296-point k-mesh for the density of states, spin-polarised): 17 s on 16 vCPUs (AMD EPYC).", "Our DFT code, r²SCAN+SOC single point with density of states (10 atoms, 162 k-points, 1,296-point k-mesh for the density of states): 48 s on 16 vCPUs (Intel Xeon).", "Together these used 87 vCPU-minutes."]}}